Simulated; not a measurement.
{"formula": "Mg5AgAu2", "space_group": "Pbam", "property": "relaxed structure and formation energy", "method": {"name": "r²SCAN", "program": "dft", "known_error": "On alloys and other crystals with few anions or none in our tests, it missed measured formation enthalpies by 0.05 eV per atom and volumes by 1.5% on average. Its competing phases and elements may have used any of our builds. Put on one zero, their energies agreed within 0.13 meV per atom in nine of ten, but about one magnetic run in fifty ended in another state."}, "notes": ["A learned potential took the relaxation's first steps, and DFT finished it. No distortion of lower symmetry was looked for, except any that an order of spins or orbitals brings, so the crystal may be unstable against one.", "The values with spin–orbit coupling rest on a further run, with no atom moved. All the others leave it out.", "The hull is built from a list of measured and predicted phases of these elements, in the same method. Most of those were relaxed by a learned potential and then loosely by DFT, which in a few left the potential's cell as it was.", "In our tests the cohesive energies of 22 transition metals missed by 0.4 eV per atom on average, and a compound carries its elements' errors in proportion.", "The states at the Fermi level are averaged over about 0.1 eV.", "A label such as Mg1 counts that element's sites, in the structure's order.", "The formation energy is relative to hcp Mg, fcc Ag and fcc Au.", "Our list of phases has no other structure of this formula, so none was compared."], "structure": {"cell": {"a": 5.832, "b": 11.327, "c": 4.468}, "sites": [["Mg", "2a", 0, 0, 0], ["Mg", "4g", 0.1072, 0.2634, 0], ["Mg", "4h", 0.1788, 0.6129, 0.5], ["Ag", "2c", 0, 0.5, 0], ["Au", "4h", 0.1607, 0.8648, 0.5]], "relaxed_in": "r²SCAN", "before_relaxation": {"source": "a calculated one from the Alexandria database", "space_group": "Pbam", "cell": {"a": 5.892, "b": 11.23, "c": 4.588}, "sites": [["Mg", "2a", 0, 0, 0], ["Mg", "4g", 0.121, 0.2638, 0], ["Mg", "4h", 0.1722, 0.6128, 0.5], ["Ag", "2c", 0, 0.5, 0], ["Au", "4h", 0.1529, 0.8652, 0.5]]}}, "values": {"formation_energy_eV_per_atom": -0.392, "energy_above_hull_meV_per_atom": 45, "cohesive_energy_eV_per_atom": 2.68, "band_gap_eV": 0.0, "states_at_fermi_level_per_eV_per_atom": 0.29, "unenhanced_sommerfeld_coefficient_mJ_per_K2_per_mol_of_atoms": 0.68, "density_g_per_cm3": 7.01, "volume_Å3_per_atom": 18.45, "magnetic_order": "none", "formation_energy_with_spin_orbit_eV_per_atom": -0.4, "band_gap_with_spin_orbit_eV": 0.0, "states_at_fermi_level_with_spin_orbit_per_eV_per_atom": 0.29, "dimensions_of_bonding": 3, "is_polar": false, "nearest_neighbours_Å": {"Mg–Ag": 2.75, "Mg–Au": 2.82}, "neighbours": {"Mg1": "4 Au at 2.87 Å, 2 Ag at 2.92 Å and 6 Mg (2 at 3.05 and 4 at 3.18 Å)", "Mg2": "1 Ag at 2.75 Å, 4 Au (2 at 2.85 and 2 at 3.09 Å) and 7 Mg at 2.93 to 3.12 Å", "Mg3": "2 Ag at 2.78 Å, 4 Au at 2.82 to 3.03 Å and 7 Mg at 3.07 to 3.30 Å", "Ag": "8 Mg (2 at 2.75, 4 at 2.78 and 2 at 2.92 Å) and 4 Au at 3.35 Å", "Au": "10 Mg at 2.82 to 3.09 Å and 2 Ag at 3.35 Å"}, "shortest_distances_of_other_pairs_Å": {"Au–Au": 3.59}, "lowest_mixture_of_other_formulas": [{"formula": "Mg2Au", "space_group": "Pnma", "share_of_atoms": 0.75, "formation_energy_eV_per_atom": -0.512}, {"formula": "MgAg", "space_group": "Pm-3m", "share_of_atoms": 0.25, "formation_energy_eV_per_atom": -0.212, "structure_is_by_analogy": true}], "energy_above_that_mixture_meV_per_atom": 45}, "notes_on_the_results": {"notes": ["No lower state came from starting with parallel spins."]}, "run_times": {"relaxation_and_ground_state": ["The learned potential PET-MAD, first guess at the structure, which DFT may not use (16 atoms): 11 s on 4 vCPUs (AMD EPYC).", "r²SCAN single point, 2 runs (16 atoms): 15 s (120 k-points, light settings) and 23 s (36 k-points, spin-polarised) on 4 vCPUs (Intel Xeon).", "r²SCAN single point, 3 runs (16 atoms): from 9 s (120 k-points, spin-polarised, light settings) to 13 s (288 k-points) on 16 vCPUs, summing to 34 s.", "r²SCAN relaxation, 2 runs (16 atoms, 4 steps): 33 s (288 k-points) and 41 s (140 k-points) on 16 vCPUs (Intel Xeon).", "r²SCAN single point with band energies (16 atoms, 168 k-points, bands at 156 k-points): 15 s on 16 vCPUs (AMD EPYC).", "r²SCAN single point with density of states (16 atoms, 64 k-points, 512-point k-mesh for the density of states): 14 s on 16 vCPUs (AMD EPYC).", "r²SCAN+SOC single point with density of states (16 atoms, 64 k-points, 512-point k-mesh for the density of states): 41 s on 16 vCPUs (AMD EPYC).", "Together these used 51 vCPU-minutes."]}}